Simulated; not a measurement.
{"formula": "Sc4TiZn5", "space_group": "P4/mmm", "property": "relaxed structure and formation energy", "method": {"name": "r²SCAN", "program": "dft", "known_error": "On alloys and other crystals with few anions or none in our tests, it missed measured formation enthalpies by 0.05 eV per atom and volumes by 1.5% on average. Its competing phases and elements may have used any of our builds. Put on one zero, their energies agreed within 0.13 meV per atom in nine of ten, but about one magnetic run in fifty ended in another state."}, "notes": ["A learned potential took the relaxation's first steps, and DFT finished it. No distortion of lower symmetry was looked for, except any that an order of spins or orbitals brings, so the crystal may be unstable against one.", "The hull is built from a list of measured and predicted phases of these elements, in the same method. Most of those were relaxed by a learned potential and then loosely by DFT, which in a few left the potential's cell as it was.", "In our tests the cohesive energies of 22 transition metals missed by 0.4 eV per atom on average, and a compound carries its elements' errors in proportion.", "The states at the Fermi level are averaged over about 0.1 eV.", "A label such as Sc1 counts that element's sites, in the structure's order.", "The formation energy is relative to hcp Sc (ferromagnetic in r²SCAN, unlike the real metal; the moments lower that metal by about 40 meV per Sc atom), ω-Ti (lower in r²SCAN than its usual form) and hcp Zn.", "Our list of phases has no other structure of this formula, so none was compared.", "r²SCAN can give a metal moments that are too large, or that the real one lacks, and can choose the wrong order."], "structure": {"cell": {"a": 3.314, "c": 16.24}, "sites": [["Sc", "2g", 0, 0, 0.1908], ["Sc", "2g", 0, 0, 0.397], ["Ti", "1a", 0, 0, 0], ["Zn", "1d", 0.5, 0.5, 0.5], ["Zn", "2h", 0.5, 0.5, 0.0888], ["Zn", "2h", 0.5, 0.5, 0.2938]], "relaxed_in": "r²SCAN", "before_relaxation": {"source": "a calculated one from the Alexandria database", "space_group": "P4/mmm", "cell": {"a": 3.311, "c": 16.524}, "sites": [["Sc", "2g", 0, 0, 0.192], ["Sc", "2g", 0, 0, 0.3971], ["Ti", "1a", 0, 0, 0], ["Zn", "1d", 0.5, 0.5, 0.5], ["Zn", "2h", 0.5, 0.5, 0.0885], ["Zn", "2h", 0.5, 0.5, 0.2943]]}}, "values": {"formation_energy_eV_per_atom": -0.365, "energy_above_hull_meV_per_atom": 13, "cohesive_energy_eV_per_atom": 3.18, "band_gap_eV": 0.0, "states_at_fermi_level_per_eV_per_atom": 0.67, "unenhanced_sommerfeld_coefficient_mJ_per_K2_per_mol_of_atoms": 1.57, "density_g_per_cm3": 5.16, "volume_Å3_per_atom": 17.84, "magnetic_order": "antiferromagnetic", "kind_of_order_is_decided_in_this_method": true, "net_moment_μB_per_formula_unit": 0.0, "dimensions_of_bonding": 3, "is_polar": false, "nearest_neighbours_Å": {"Ti–Zn": 2.75, "Sc–Zn": 2.87}, "neighbours": {"Sc1": "8 Zn (4 at 2.87 and 4 at 2.88 Å), 1 Ti at 3.10 Å and 5 Sc (4 at 3.31 and 1 at 3.35 Å)", "Sc2": "8 Zn at 2.88 Å and 6 Sc (4 at 3.31 and 2 at 3.35 Å)", "Ti": "8 Zn at 2.75 Å, 2 Sc at 3.10 Å and 4 Ti at 3.31 Å", "Zn1": "8 Sc at 2.88 Å and 6 Zn (4 at 3.31 and 2 at 3.35 Å)", "Zn2": "4 Ti at 2.75 Å, 4 Sc at 2.87 Å and 6 Zn (1 at 2.88, 4 at 3.31 and 1 at 3.33 Å)", "Zn3": "8 Sc at 2.88 Å and 6 Zn (4 at 3.31, 1 at 3.33 and 1 at 3.35 Å)"}, "lowest_mixture_of_other_formulas": [{"formula": "ScZn", "space_group": "Pm-3m", "share_of_atoms": 0.8, "formation_energy_eV_per_atom": -0.407, "structure_is_from": "the Materials Project"}, {"formula": "TiZn", "space_group": "P4/mmm", "share_of_atoms": 0.2, "formation_energy_eV_per_atom": -0.263, "structure_is_by_analogy": true}], "energy_above_that_mixture_meV_per_atom": 13}, "run_times": {"relaxation_and_ground_state": ["The learned potential PET-MAD, first guess at the structure, which DFT may not use (10 atoms): 15 s on 4 vCPUs (AMD EPYC).", "r²SCAN single point, 4 runs (10 atoms): from 12 s (288 k-points, light settings) to 37 s (484 k-points, spin-polarised) on 4 vCPUs (AMD EPYC), summing to 77 s.", "r²SCAN single point, 8 runs (spin-polarised): from 11 s (20 atoms, 144 k-points, light settings) to 46 s (40 atoms, 72 k-points, light settings) on 16 vCPUs (AMD EPYC), summing to 2.6 min.", "r²SCAN relaxation, 4 runs (spin-polarised): from 15 s (10 atoms, 256 k-points, 5 steps) to 34 s (20 atoms, 256 k-points, 4 steps) on 16 vCPUs (AMD EPYC), summing to 87 s.", "r²SCAN single point with band energies (20 atoms, 256 k-points, bands at 128 k-points, spin-polarised): 50 s on 16 vCPUs (AMD EPYC).", "Together these used 84 vCPU-minutes."]}}